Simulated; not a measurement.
{"formula": "Sn3(P2O7)2", "space_group": "P2_1/c", "property": "Mössbauer parameters", "of": {"nucleus": "119Sn"}, "method": {"name": "r²SCAN", "program": "dft", "known_error": "In our tests its isomer shifts missed 27 measured ones by 0.12 mm/s on average, and its splittings were typically a quarter off, and too large for tin(II)."}, "notes": ["The parameters are for atoms at rest. Velocities are for the γ ray of 23.87 keV. The splitting has the sign of eQVzz, for the excited level's tabulated quadrupole moment Q of −132 mb (Stone, IAEA, INDC(NDS)-0833, 2021). A site's number counts its element's sites in the structure's order.", "The isomer shift is against CaSnO₃ or SnO₂, from the density at the nucleus by a straight line that is fitted to the measured shifts of 27 sites. How well it ranks similar crystals hasn't been tested.", "Spin–orbit coupling is left out, which can move the gradients at and beside Sn. In our tests it moved some heavy elements' by next to nothing, and Bi's in Bi₂Se₃ by over half.", "Where the asymmetry is near 1, the signs and Vzz's axis say little.", "The remaining notes are on the crystal's structure and ground state.", "The gap in r²SCAN is typically 20 to 30% too narrow, by our tests."], "caution": "The crystal's structure or ground state is in some doubt; see the notes after the results.", "structure": {"cell": {"a": 9.184, "b": 8.866, "c": 7.805, "beta": 106.97}, "sites": [["Sn", "2a", 0, 0, 0], ["Sn", "4e", 0.3034, 0.0704, 0.7062], ["P", "4e", 0.1385, 0.6836, 0.8716], ["P", "4e", 0.3341, 0.4701, 0.7855], ["O", "4e", -0.0038, 0.1385, 0.7895], ["O", "4e", 0.1369, 0.6469, 0.4034], ["O", "4e", 0.1489, 0.5944, 1.039], ["O", "4e", 0.1939, 0.0989, 0.1462], ["O", "4e", 0.289, 0.6445, 0.8127], ["O", "4e", 0.3619, 0.1116, 0.4621], ["O", "4e", 0.5318, -0.0291, 0.7878]], "relaxed_in": "r²SCAN", "starting_structure": "a calculated one from the Materials Project"}, "values": {"sites": {"Sn1": {"isomer_shift_mm_per_s": -0.16, "quadrupole_splitting_mm_per_s": 0.79, "Vzz_1e21_V_per_m2": -8.56, "asymmetry": 0.84, "Vzz_axis": "at 31° to its shortest bond (to O)"}, "Sn2": {"isomer_shift_mm_per_s": 3.71, "quadrupole_splitting_mm_per_s": 1.87, "Vzz_1e21_V_per_m2": -21.4, "asymmetry": 0.6, "Vzz_axis": "at 37° to its shortest bond (to O)"}}, "mean_isomer_shift_mm_per_s": 2.42}, "ground_state": {"method": "r²SCAN", "program": "dft", "energy_above_hull_meV_per_atom": 34, "magnetic_order": "none"}, "notes_on_the_results": {"notes": ["By Löwdin's projections, Sn1's valence shell holds 0.77 s and 1.38 p electrons, of which the p orbital along the axis of Vzz holds 0.47 electrons, and the two across it 0.45 each on average; Sn2's valence shell holds 1.82 s and 1.11 p electrons, of which the p orbital along the axis of Vzz holds 0.52 electrons, and the two across it 0.29 each on average. These counts move charge from anions to cations, so they compare only between sites with like neighbours, and to about 0.03 electron. In our tests such counts followed large changes of a gradient, but not always those of about 10%. In a few test crystals an s electron was worth about +3.6 mm/s of shift, and a p electron −0.4.", "The remaining notes are on the crystal's structure and ground state.", "The crystal's relaxation moved far from the starting structure."]}, "run_times": {"this_property": ["r²SCAN single point with electric field gradients (42 atoms, 72 k-points): 31 s on 16 vCPUs (Intel Xeon).", "r²SCAN single point (42 atoms, 72 k-points): 26 s on 16 vCPUs (AMD EPYC).", "Together these used 15 vCPU-minutes."]}}